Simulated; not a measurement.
{"formula": "C4H12BrP", "space_group": "P6_3mc", "property": "band gap", "method": {"name": "HSE06, without phonons or spin–orbit coupling, but for the values that name the coupling", "program": "dft", "known_error": "In our tests on crystals of molecules or rare-gas atoms, HSE06's gap was 2 to 4.6 eV narrower than our G₀W₀'s and 3.8 narrower than one measured band gap, though 0.3 above one edge of absorption."}, "notes": ["The change that spin–orbit coupling makes to the gap is from HSE06 made self-consistent with it."], "structure": {"cell": {"a": 6.968, "c": 9.655}, "sites": [["C", "2b", "1/3", "2/3", 0], ["C", "6c", 0.1935, 0.8065, 0.2454], ["H", "6c", 0.1944, 0.8056, 0.3586], ["H", "6c", 0.4187, 0.5813, 0.9628], ["H", "12d", 0.0238, 0.3065, 0.2062], ["P", "2b", "1/3", "2/3", 0.1854], ["Br", "2b", "1/3", "2/3", 0.5936]], "relaxed_in": "r²SCAN+rVV10", "starting_structure": "a measured one from the Crystallography Open Database"}, "values": {"band_gap_eV": 5.7, "gap_type": "indirect, but nearly direct", "valence_top_at": "K", "conduction_bottom_at": "Γ", "least_direct_gap_eV": 5.72, "least_direct_gap_at": "Γ", "band_gap_with_spin_orbit_eV": 5.56, "least_direct_gap_with_spin_orbit_eV": 5.57}, "ground_state": {"method": "r²SCAN+rVV10", "program": "dft", "energy_above_hull_meV_per_atom": 0, "band_gap_eV": 4.92, "magnetic_order": "none"}, "notes_on_the_results": {"notes": ["The remaining notes are on the crystal's structure and ground state.", "Its volume ends 5% smaller than in the measured structure from which it began. The calculation leaves out thermal and zero-point expansion."]}, "run_times": {"this_property": ["HSE06 single point with band energies (36 atoms, 18 k-points, bands at 2 k-points): 18 s on 16 vCPUs (AMD EPYC).", "r²SCAN+SOC single point with band energies (36 atoms, 18 k-points, with a search for the band edges over many further k-points): 15 s on 16 vCPUs (AMD EPYC).", "HSE06+SOC single point (36 atoms, 18 k-points): 63 s on 16 vCPUs (AMD EPYC).", "r²SCAN single point, 2 runs (36 atoms): 11 s (48 k-points) and 21 s (108 k-points) on 4 vCPUs (AMD EPYC).", "r²SCAN single point with band energies (36 atoms, 48 k-points, bands at 34 k-points): 10 s on 16 vCPUs (AMD EPYC).", "r²SCAN single point with band energies (36 atoms, 48 k-points, bands at 6 k-points): 15 s on 4 vCPUs (AMD EPYC).", "Together these used 31 vCPU-minutes."]}}